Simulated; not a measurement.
{"formula": "BaNdGaO4", "space_group": "P2_12_12_1", "property": "point defect", "of": {"defect": "Nd vacancy"}, "method": {"name": "r²SCAN supercell at one k-point, searched from several starting structures in PBEsol, corrected for its size, and set against HSE06's band edges", "program": "VASP 6.6.1, with our DFT code for the band edges and the permittivity, and pydefect 0.10.1 for the correction", "known_error": "This sort of defect wasn't checked systematically, but donors' levels deeper than 0.1 eV were 0.4 eV from measured ones on average, and anion vacancies' 0.6 eV, and localised holes were up to 0.8 eV too deep; formation energies were 0.5 eV off for Schottky and Frenkel pairs, nearly all in halides, and a like calculation of neutral oxygen vacancies was 0.8 eV off."}, "notes": ["Charges from +3 to −3 were calculated, in a supercell of 112 atoms whose images lie 12.2 Å apart. There, at one mean-value k-point, away from Γ, VASP relaxed 74 defect structures with PBEsol, and then, with r²SCAN, the best at each charge that the defect held. A relaxation stops, often at its first step in the second functional, once it is predicted to gain under 4 meV more in the first or 8 meV in the second, and that gain is counted. One that runs out of steps may have up to 50 meV left. The size correction (after Kumagai and Oba) uses a static permittivity of 17.2 to 19.2 by axis.", "Aligned by the mean electrostatic potential, HSE06's valence-band top lies 0.76 eV below r²SCAN's, and its conduction-band bottom 0.23 eV above r²SCAN's, whose gap is 4.49 eV with the supercell's settings. The 4f electrons of Nd are held in the core, so any band edge, level or trapping that they would bring is left out. Unless it is said below, a deep level stays put while those edges move, so its depth changes by that edge's shift.", "At a charge of −1 or above, the vacancy's holes can bond the anions around it in many ways. So further starting structures brought those anions together, or moved one towards the empty site. The most promising new structures, if any, were also relaxed in r²SCAN, and count where it finds them clearly lower. A still lower one isn't ruled out.", "The remaining notes are on the crystal's structure and ground state.", "Nd is calculated as trivalent, with its 4f electrons held in the core, so their moment and levels are left out. Its PAW file is pslibrary's, regenerated with an added f projector that was set by agreement with VASP.", "The gap in r²SCAN is usually too narrow, but the 4f levels that are left out, above all Pr's and Tb's, can really lie inside a wide gap, and make the real one narrower still."], "caution": "Some of these results are doubtful; see the notes after them.", "values": {"host_band_gap_eV": 5.47, "stable_charges": null, "transition_levels": [{"charges": "+3/+2", "above_valence_band_eV": 0.57, "below_conduction_band_eV": 4.9}, {"charges": "+2/+1", "above_valence_band_eV": 0.98, "below_conduction_band_eV": 4.5}, {"charges": "+1/0", "above_valence_band_eV": 1.03, "below_conduction_band_eV": 4.44}, {"charges": "0/-1", "above_valence_band_eV": null, "below_conduction_band_eV": null}, {"charges": "-1/-2", "above_valence_band_eV": null, "below_conduction_band_eV": null}, {"charges": "-2/-3", "above_valence_band_eV": 1.79, "below_conduction_band_eV": 3.68, "kind": "hole localised at the defect"}], "formation_energy_with_fermi_level_at_valence_band_top_eV": {"+3": 2.88, "+2": 3.45, "+1": 4.43, "0": 5.46, "-1": null, "-2": 7.85, "-3": 9.65}, "formation_energy_with_fermi_level_in_mid_gap_eV": 1.43, "growth_for_these_energies": {"favours_the_defect": "most", "chemical_potentials_from_elements_at_0_K_eV": {"Nd": -7.53}, "in_equilibrium_with": ["O₂ gas at 1000 K and 1 bar", "solid Ba₃Ga₄O₉ from the Materials Project", "solid Ba₆Nd₂Ga₄O₁₅ from the Materials Project"]}, "opposite_growth": {"chemical_potentials_from_elements_at_0_K_eV": {"Nd": -3.2}, "in_equilibrium_with": ["solid Ba₆Nd₂Ga₄O₁₅ from the Materials Project", "solid BaGa₄ from the Materials Project", "solid Nd₂O₃ from the Materials Project"], "adds_to_formation_energy_eV": 4.34}, "unpaired_electrons_outside_4f_shells": {"+3": 0, "+2": 1, "+1": 0, "0": 1, "-1": 0, "-2": 1, "-3": 0}, "capture_of_a_carrier": {"charge_before": -2, "captures": "electron", "zero_phonon_line_eV": 3.68, "relaxation_energy_eV": 1.41, "mean_phonon_energy_meV": 50, "huang_rhys_factor": 28.4, "classical_barrier_to_nonradiative_capture_eV": 0.91, "emission_peak_if_radiative_eV": 2.27, "emission_width_at_300_K_eV": 0.72}}, "structure": {"cell": {"a": 5.861, "b": 7.113, "c": 9.942}, "sites": [["Ba", "4a", 0.0058, 0.0797, 0.4211], ["Nd", "4a", 0.0136, 0.2476, 0.7996], ["Ga", "4a", 0.0134, 0.5347, 0.4172], ["O", "4a", 0.0009, 0.9017, 0.9227], ["O", "4a", 0.1648, 0.7504, 0.4707], ["O", "4a", 0.2436, 0.4469, 0.3036], ["O", "4a", 0.2445, 0.9859, 0.183]], "relaxed_in": "r²SCAN", "starting_structure": "a measured one from the Crystallography Open Database"}, "ground_state": {"method": "r²SCAN", "program": "our DFT code", "energy_above_hull_meV_per_atom": 0, "magnetic_order_without_4f_moments": "none"}, "notes_on_the_results": {"notes": ["The charges' crossing (0/−3) lies 1.40 eV above the valence-band top. At the level (−2/−3) the hole is localised on a pair of O that were 2.72 Å apart. Its energy is taken from the orbital that it empties, in the distorted cell with that orbital filled, since r²SCAN would spread it out, and moves with the valence-band top from r²SCAN to HSE06.", "At a charge of −3, its 8 nearest O (at first 2.34 to 2.75 Å away) move by 0.1 to 0.5 Å outwards. At a charge of 0, with one unpaired electron and 57% of the atoms' spin on one O, one O atom nearby moves 2.0 Å, and then has 1 O at 1.37 Å. At a charge of +1, one O atom nearby moves 2.2 Å, and then has 2 O at 1.46 to 1.50 Å. At a charge of +2, with one unpaired electron and 78% of the atoms' spin on two O, one O atom nearby moves 2.1 Å, and then has 1 O at 1.49 Å, while 2 other O atoms move 1.8 Å, and 4 atoms have between them formed 2 O–O bonds of 1.38 to 1.49 Å. At a charge of +3, one O atom nearby moves 2.0 Å, and then has 2 O at 1.39 to 1.57 Å, while 2 other O atoms move 1.8 Å, and 4 atoms have between them formed 3 O–O bonds of 1.39 to 1.57 Å. At a charge of −2 the defect has the localised hole. It is shared by two O, which close from 2.72 to 2.33 Å and hold 59% and 29% of its orbital.", "At a charge of −1 it or the atoms near it can rearrange, but the best such structure that was found misses being stable by 0.15 eV where it comes nearest: one O atom nearby moves 1.2 Å, and then has 1 O at 1.51 Å.", "At a charge of −2 the defect can capture an electron from the conduction-band bottom, which frees 3.68 eV. The atoms then move, by 4.2 amu^½ Å in mass-weighted distance, and give 1.41 eV to phonons, so the emission peaks at 2.27 eV. Of that relaxation, 0.32 eV is the correction for the cell's size, mostly for the ions' polarisation beyond it. The motion and its forces are only those within the cell. By the forces that set off that motion, the phonons' mean energy is 50 meV, and so the Huang–Rhys factor is 28. That makes the band 0.62 eV wide at half its height in the cold, and 0.72 eV at 300 K. The two states' parabolas cross 0.91 eV up, which is the classical barrier to capture without light. Any error in HSE06's gap passes into these energies. Stiff modes rule the phonons' mean energy, so the Huang–Rhys factor is a lower bound. The electron is taken from its band's edge, though by this method it first traps itself in this crystal, by 0.83 eV, which would lower the zero-phonon line by as much. In our tests in GaN, this method's emission peaks were 0.15 to 0.9 eV too low.", "The closed shell at a charge of −1 came out unstable beside a stable open one, from whose structure it wasn't started. So a lower form or spin of it may have been missed, and its energy and levels aren't settled. With the Fermi level at the valence-band top, Ga on Nd's site and a distant vacancy of Ga together cost 2.1 eV less, so there this vacancy may turn into such a pair. By this method a hole also traps itself in the perfect crystal, by 0.59 eV, so no more than the rest of its depth binds it to the defect.", "These numbers aren't settled, and are only for information. The charges that came out stable are +3, +2, +1, 0, −2 and −3. With the Fermi level at the valence-band top, the formation energy came out at 6.80 eV at a charge of −1. Counted from the valence-band top, the runs put the level (0/−2) at 1.20 eV.", "O₂ is taken as no richer than at 1000 K and 1 bar, and all else is at 0 K. With the Fermi level less than 2.26 eV below the conduction-band bottom its energy is below zero, so it would form until it had pushed the Fermi level back.", "The level (+3/+2) lies inside r²SCAN's own valence band, and would leave the gap if it moved with that edge to HSE06's. By this method, the last hole at a charge of +3 is bound hardly more deeply, if at all, than one that traps itself in the perfect crystal, which gains 0.59 eV with its self-interaction avoided. So it may belong or pass to the host, and that charge may not be stable. The charge +1 is stable by only 0.03 eV, which is within this method's error, so it may not be stable at all. Only the nearest neighbours are listed, so longer bonds may be left out. HSE06 often makes so wide a gap too narrow, by a few tenths of an eV or, in the widest, by over 2 eV, so levels may lie further from one edge or both than is given, and one just inside the true gap may be missed. The edges' error also passes into the formation energies of charged states, and of those with a shallow or localised carrier."]}, "run_times": {"this_property": ["Our DFT code, r²SCAN single point (28 atoms, 24 k-points): 18 s on 4 vCPUs (AMD EPYC).", "Our DFT code, HSE06 single point with band energies (28 atoms, 18 k-points, bands at 2 k-points): 4.8 min on 16 vCPUs (Intel Xeon).", "Our DFT code, r²SCAN single point with band energies (28 atoms, 60 k-points, bands at 4 k-points): 39 s on 4 vCPUs (AMD EPYC).", "Our DFT code, r²SCAN DFPT Γ-point phonons, permittivity and Born charges with their ground state (28 atoms, 24 k-points, 96-point k-mesh for the field's response in a reduced basis): 17 min on 16 vCPUs (AMD EPYC).", "pydefect, finite-size charge corrections, 87 runs: 2 to 7 s each on 4 vCPUs, summing to 5.0 min.", "Its runs, timed or not, include those on the perfect crystal, and any on an element, but not those behind its hull of competing phases."]}}